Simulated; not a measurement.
{"formula": "NaCr5Se8", "space_group": "C2/m", "property": "relaxed structure and formation energy", "method": {"name": "r²SCAN", "program": "dft", "known_error": "On compounds other than oxides and halides in our tests, it missed measured formation enthalpies by 0.06 eV per atom and volumes by 1.6% on average. Its competing phases and elements may have used any of our builds. Put on one zero, their energies agreed within 0.13 meV per atom in nine of ten, but about one magnetic run in fifty ended in another state."}, "notes": ["A learned potential took the relaxation's first steps, and DFT finished it. No distortion of lower symmetry was looked for, except any that an order of spins or orbitals brings, so the crystal may be unstable against one.", "The hull is built from a list of measured and predicted phases of these elements, in the same method. Most of those were relaxed by a learned potential and then loosely by DFT, which in a few left the potential's cell as it was.", "In our tests the cohesive energies of 22 transition metals missed by 0.4 eV per atom on average, and a compound carries its elements' errors in proportion.", "A label such as Cr1 counts that element's sites, in the structure's order.", "The formation energy is relative to bcc Na, antiferromagnetic bcc Cr and trigonal Se.", "Our list of phases has no other structure of this formula, so none was compared.", "r²SCAN can choose the wrong magnetic order, or give one to a crystal that really has none."], "caution": "Some of these results are doubtful; see the notes after them.", "structure": {"cell": {"a": 19.059, "b": 3.664, "c": 8.987, "beta": 106.44}, "sites": [["Na", "2a", 0, 0, 0], ["Cr", "2d", 0, 0.5, 0.5], ["Cr", "4i", 0.1561, 0, 0.4664], ["Cr", "4i", 0.2044, 0, 0.8338], ["Se", "4i", 0.0774, 0, 0.6475], ["Se", "4i", 0.2629, 0, 0.3469], ["Se", "4i", 0.3303, 0, 0.0119], ["Se", "4i", 0.4211, 0, 0.6892]], "relaxed_in": "r²SCAN", "before_relaxation": {"source": "a calculated one from the Materials Project", "space_group": "C2/m", "cell": {"a": 18.919, "b": 3.693, "c": 9.004, "beta": 105.11}, "sites": [["Na", "2a", 0, 0, 0], ["Cr", "2d", 0, 0.5, 0.5], ["Cr", "4i", 0.1579, 0, 0.4783], ["Cr", "4i", 0.2042, 0, 0.8354], ["Se", "4i", 0.0742, 0, 0.6585], ["Se", "4i", 0.261, 0, 0.3424], ["Se", "4i", 0.3308, 0, 0.0092], ["Se", "4i", 0.4151, 0, 0.6773]]}}, "values": {"formation_energy_eV_per_atom": -0.897, "energy_above_hull_meV_per_atom": 15, "cohesive_energy_eV_per_atom": 3.66, "band_gap_eV": 0.51, "gap_is_direct": false, "least_direct_gap_eV": 0.7, "density_g_per_cm3": 5.05, "volume_Å3_per_atom": 21.5, "magnetic_order": "ferromagnetic", "kind_of_order_is_decided_in_this_method": true, "net_moment_μB_per_formula_unit": 15.0, "dimensions_of_bonding": 3, "is_polar": false, "nearest_neighbours_Å": {"Cr–Se": 2.48, "Na–Se": 3.32}, "neighbours": {"Na": "10 Se (4 at 3.32, 4 at 3.75 and 2 at 3.85 Å) and 2 Na at 3.66 Å", "Cr1": "6 Se (4 at 2.49 and 2 at 2.57 Å) [CrSe₆ octahedron, angles 85 to 95°]", "Cr2 and Cr3": "6 Se at 2.48 to 2.66 Å [CrSe₆ octahedron, angles 83 to 100°]", "Se1": "4 Cr (2 at 2.49, 1 at 2.51 and 1 at 2.52 Å) and 1 Na at 3.85 Å", "Se2": "5 Cr (1 at 2.56, 2 at 2.64 and 2 at 2.66 Å)", "Se3": "3 Cr (1 at 2.48 and 2 at 2.50 Å) and 2 Na at 3.75 Å", "Se4": "3 Cr (2 at 2.51 and 1 at 2.57 Å) and 2 Na at 3.32 Å"}, "shortest_distances_of_other_pairs_Å": {"Cr–Cr": 3.17}, "lowest_mixture_of_other_formulas": [{"formula": "Cr2Se3", "space_group": "R-3", "share_of_atoms": 0.714, "formation_energy_eV_per_atom": -0.834, "structure_is_from": "the Materials Project"}, {"formula": "NaCrSe2", "space_group": "R-3m", "share_of_atoms": 0.286, "formation_energy_eV_per_atom": -1.105, "structure_is_from": "the Materials Project"}], "energy_above_that_mixture_meV_per_atom": 15}, "notes_on_the_results": {"notes": ["Through its 10 Se, Na shares faces with 2 Na and 2 Cr, edges with 6 Cr, and corners with 14 Cr. Through its 6 Se, Cr1 shares edges with 4 Na and 6 Cr, and corners with 4 Cr (Cr–Se–Cr 132°). Through its 6 Se, Cr2 shares a face with 1 Cr, edges with 1 Na and 6 Cr, and corners with 3 Na and 4 Cr (Cr–Se–Cr 128 to 132°). Through its 6 Se, Cr3 shares faces with 1 Na and 1 Cr, edges with 4 Cr, and corners with 4 Na and 6 Cr (Cr–Se–Cr 128 to 132°).", "The relaxed crystal is itself among the listed phases, one from the Materials Project, and the Materials Project or the COD lists a sample in its space group.", "The band gap is indirect, from a point near k = (0.56, 0.02, 0.22) to a point near k = (0.01, 0.22, −0.47). Both edges of the gap belong to the majority spin. The least direct gap within one spin lies at a point near k = (0.03, 0.13, 0.15). Here k is in the reciprocal axes of the conventional cell.", "Without a U, the gap in r²SCAN of a compound with moments on an open d shell can be several times too narrow."]}, "run_times": {"relaxation_and_ground_state": ["r²SCAN single point, 2 runs (14 atoms): 15 s (80 k-points, light settings) and 24 s (40 k-points, spin-polarised) on 4 vCPUs (AMD EPYC).", "r²SCAN single point, 32 runs (spin-polarised): from 8 s (14 atoms, 96 k-points, light settings) to 44 s (28 atoms, 40 k-points, light settings) on 16 vCPUs, summing to 8.4 min.", "r²SCAN relaxation, 5 runs (spin-polarised): from 21 s (14 atoms, 80 k-points, 3 steps) to 34 s (28 atoms, 45 k-points, 6 steps) on 16 vCPUs (AMD EPYC), summing to 2.2 min.", "r²SCAN single point with band energies, 4 runs (14 atoms, 150 k-points, spin-polarised): from 21 s (bands at 30 k-points) to 45 s (bands at 148 k-points) on 16 vCPUs (AMD EPYC), summing to 2.1 min.", "Together these used 3.4 vCPU-hours."]}}